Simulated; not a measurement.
{"formula": "C6H10O3", "space_group": "P3_2", "property": "relaxed structure and formation energy", "method": {"name": "r²SCAN+rVV10", "program": "dft", "known_error": "On molecular and organic crystals with hydrogen in our tests, none with a Hubbard U, it put 14 formation energies 0.1 eV per atom below their measured enthalpies, and made volumes 5% too small, on average. Its competing phases and elements may have used any of our builds. Put on one zero, their energies agreed within 0.13 meV per atom in nine of ten, but about one magnetic run in fifty ended in another state."}, "notes": ["The hull is built from a list of measured and predicted phases of these elements, in the same method. Most of those were relaxed by a learned potential and then loosely by DFT, which in a few left the potential's cell as it was.", "The formation energy leaves out zero-point energy, which matters with so much hydrogen.", "The cohesive energy is relative to free atoms, and not to free molecules.", "An organic compound can lie far above the hull and still keep, since its bonds change only over high barriers.", "The groups are judged by their atoms' distances, and leave out bonds to metals.", "A label such as C1 counts that element's sites, in the structure's order.", "The formation energy is relative to graphite, H₂ molecules and O₂ molecules.", "In a crystal of molecules, the gap in r²SCAN+rVV10 was typically 35 to 45% narrower than by G₀W₀ in our tests."], "structure": {"cell": {"a": 9.548, "c": 5.949}, "sites": [["C", "3a", 0.0057, 0.3481, 0], ["C", "3a", 0.0765, 0.4923, 0.8393], ["C", "3a", 0.1157, 0.3816, 0.2017], ["C", "3a", 0.2295, 0.0395, 0.2041], ["C", "3a", 0.3524, 0.1962, 0.0937], ["C", "3a", 0.4686, 0.1648, 0.4078], ["H", "3a", 0.0363, 0.8421, 0.1196], ["H", "3a", 0.0699, 0.2785, 0.3162], ["H", "3a", 0.0899, 0.5994, 0.9256], ["H", "3a", 0.126, 0.4844, 0.2969], ["H", "3a", 0.1951, 0.518, 0.7797], ["H", "3a", 0.1645, 0.0715, 0.3297], ["H", "3a", 0.1761, 0.7628, 0.4805], ["H", "3a", 0.4253, 0.2057, 0.5496], ["H", "3a", 0.4705, 0.0003, 0.0256], ["H", "3a", 0.5866, 0.1801, 0.4454], ["O", "3a", 0.0655, 0.1902, 0.7083], ["O", "3a", 0.3395, 0.2541, 0.9184], ["O", "3a", 0.4873, 0.2683, 0.215]], "relaxed_in": "r²SCAN+rVV10", "before_relaxation": {"source": "a measured one from the Crystallography Open Database", "space_group": "P3_2", "cell": {"a": 9.834, "c": 5.995}, "sites": [["C", "3a", 0.0059, 0.3481, 0], ["C", "3a", 0.0746, 0.4868, 0.8378], ["C", "3a", 0.1141, 0.3817, 0.1989], ["C", "3a", 0.2324, 0.0384, 0.2111], ["C", "3a", 0.3499, 0.1909, 0.0995], ["C", "3a", 0.4668, 0.1579, 0.4063], ["H", "3a", 0.0553, 0.8587, 0.1127], ["H", "3a", 0.0703, 0.2907, 0.3034], ["H", "3a", 0.096, 0.5849, 0.9104], ["H", "3a", 0.1313, 0.4737, 0.2834], ["H", "3a", 0.1753, 0.5077, 0.7814], ["H", "3a", 0.1785, 0.0642, 0.3187], ["H", "3a", 0.1863, 0.7757, 0.4827], ["H", "3a", 0.4294, 0.1942, 0.5337], ["H", "3a", 0.4643, 0.0009, 0.0407], ["H", "3a", 0.5663, 0.1667, 0.4287], ["O", "3a", 0.0635, 0.1923, 0.7164], ["O", "3a", 0.3357, 0.2483, 0.9295], ["O", "3a", 0.4826, 0.2604, 0.2185]]}}, "values": {"formation_energy_eV_per_atom": -0.422, "energy_above_hull_meV_per_atom": 152, "cohesive_energy_eV_per_atom": 4.54, "band_gap_eV": 4.99, "gap_is_direct": true, "least_direct_gap_eV": 4.99, "density_g_per_cm3": 1.38, "volume_Å3_per_atom": 8.24, "magnetic_order": "none", "covalent_groups_of_non_metals_per_formula_unit": {"C6H10O3": 1}, "dimensions_of_bonding": 0, "is_polar": true, "nearest_neighbours_Å": {"H–O": 0.98, "C–H": 1.09, "C–O": 1.21, "C–C": 1.51}, "neighbours": {"C1": "4 C (1 at 1.52, 2 at 1.53 and 1 at 1.55 Å)", "C2 and C3": "3 H at 1.09 Å and 1 C at 1.52 to 1.53 Å", "C4": "1 H at 1.11 Å, 1 O at 1.39 Å and 2 C at 1.51 and 1.55 Å", "C5": "2 O at 1.21 and 1.33 Å (121° apart) and 1 C at 1.51 Å", "C6": "2 H at 1.09 Å (110° apart), 1 O at 1.47 Å and 1 C at 1.53 Å (O–C–C 105°)", "H1": "1 O at 0.98 Å, facing 1 O at 1.72 Å (O–H···O 165°)", "H2, H3, H4, H5, H6, H7, H8, H9 and H10": "1 C at 1.09 to 1.11 Å", "O1": "1 H at 0.98 Å and 1 C at 1.39 Å", "O2": "1 C at 1.21 Å", "O3": "2 C at 1.33 and 1.47 Å (108° apart)"}, "lowest_mixture_of_other_formulas": [{"formula": "H2O", "space_group": "R-3", "share_of_atoms": 0.474, "formation_energy_eV_per_atom": -1.067, "structure_is_from": "the Materials Project"}, {"formula": "CH4", "space_group": "I-43m", "share_of_atoms": 0.263, "formation_energy_eV_per_atom": -0.258, "structure_is_from": "the Materials Project"}, {"formula": "C", "share_of_atoms": 0.263}], "energy_above_that_mixture_meV_per_atom": 152}, "measured": ["Measured at 180 K: a = 9.834 Å and c = 5.995 Å (Markert et al., Journal of the American Chemical Society, 2009; COD 4105371). The relaxed volume is 6.5% smaller. In the measured cell, the relaxed fractional coordinates put every atom but H within 0.07 Å of its measured place, and every H within 0.22 Å. A measured place of H is often rough, above all where it was found with X-rays, which hardly see H and put it too near the atom that it is bonded to.", "Measured: volume 8.81 Å³/atom (180 K, diffraction)."], "notes_on_the_results": {"notes": ["DFT reaches this structure both by itself and after a learned potential has taken the relaxation's first steps. No distortion of lower symmetry was looked for, except any that an order of spins or orbitals brings, so the crystal may be unstable against one.", "Its volume ends 6% smaller than in the measured structure from which it began. The calculation leaves out thermal and zero-point expansion.", "The strongest bonds, judged by their lengths, form separate C₆H₁₀O₃ groups, and the shortest contact between those is H–O at 1.72 Å. Between atoms other than H it is O–O at 2.68 Å.", "Another structure of this formula, a measured one (COD 1564307) in space group P2_1/c, made of separate C₆H₁₀O₃ molecules whose atoms are bonded differently, lies 21 meV per atom below the crystal. That structure has a formation energy of −0.443 eV per atom and 8.6 Å³ per atom, and is listed with 76 atoms in its primitive cell. On its own mesh of k-points, that structure's gap is 4.0 eV in r²SCAN+rVV10.", "The relaxed crystal is itself among the listed phases, and the Materials Project or the COD lists a sample in its space group.", "No moments survive from a start with parallel spins.", "The band gap is direct, at Γ."]}, "run_times": {"relaxation_and_ground_state": ["The learned potential PET-MAD, first guess at the structure, which DFT may not use (57 atoms): 25 s on 4 vCPUs (Intel Xeon).", "r²SCAN+rVV10 single point, 2 runs (57 atoms, 24 k-points, spin-polarised): 16 to 18 s each on 16 vCPUs (Intel Xeon).", "r²SCAN+rVV10 relaxation, 3 runs (57 atoms): from 22 s (16 k-points, 11 steps) to 34 s (24 k-points, 14 steps) on 16 vCPUs (Intel Xeon), summing to 88 s.", "r²SCAN+rVV10 single point with band energies, 2 runs (57 atoms, 24 k-points): 11 s (bands at 3 k-points) and 22 s (bands at 30 k-points) on 16 vCPUs (Intel Xeon).", "Together these used 43 vCPU-minutes."]}}